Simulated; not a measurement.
{"formula": "Sr2Cr2F10·H2O", "space_group": "Cmce", "property": "refractive index and optical absorption", "method": {"name": "r²SCAN+U by independent particles, moved to HSE06's gap, without excitons, local fields, phonons or spin–orbit coupling", "program": "dft", "known_error": "We have no test on magnets, and in our tests on 54 other crystals with direct gaps over 1.2 eV, it missed the refractive index measured below the gap by 3% on average."}, "notes": ["In a magnet one shift for all transitions is crude, and those within an ion's own shell, which colour many such crystals, are missing.", "The onsets share the error of HSE06's gap. In our tests on 44 magnetic insulators of 3d metals, HSE06 missed the measured gap, mostly an edge of absorption, by 0.7 eV on average, and was usually too wide.", "Coordinates of k are in the reciprocal axes of the conventional cell.", "The remaining notes are on the crystal's structure and ground state.", "In our tests on five chlorides and bromides, the gap in r²SCAN with a U was up to 1.5 eV too narrow. We have tested no fluoride, whose gap may be several eV too narrow.", "r²SCAN+U can choose the wrong magnetic order, or give one to a crystal that really has none."], "caution": "The crystal's structure or ground state is in some doubt; see the notes after the results.", "structure": {"cell": {"a": 7.776, "b": 19.723, "c": 10.746}, "sites": [["Sr", "8e", 0.25, 0.2188, 0.25], ["Sr", "8f", 0, 0.1183, 0.5469], ["Cr", "8e", 0.25, 0.0343, 0.25], ["Cr", "8f", 0, 0.1841, 0.9338], ["O", "8f", 0, 0.085, 0.9546], ["H", "16g", 0.103, 0.0615, 0.9235], ["F", "8f", 0, 0.0308, 0.2128], ["F", "8f", 0, 0.1797, 0.7554], ["F", "8f", 0, 0.1988, 0.1105], ["F", "8f", 0, 0.2191, 0.3998], ["F", "16g", 0.202, 0.1046, 0.3653], ["F", "16g", 0.2104, 0.0339, 0.6271], ["F", "16g", 0.2423, 0.1885, 0.9225]], "relaxed_in": "r²SCAN+U (U = 1 eV on Cr)", "starting_structure": "a measured one from the Crystallography Open Database"}, "values": {"refractive_index_at_long_wavelengths": 1.51, "electronic_permittivity": 2.29, "refractive_index_at_589_nm": 1.52, "refractive_index_at_589_nm_by_polarisation": {"along a": 1.53, "along b": 1.52, "along c": 1.52}, "birefringence_at_long_wavelengths": 0.017, "birefringence_at_589_nm": 0.018, "abbe_number": 77, "onset_of_direct_absorption_at_1_per_μm_eV": 6.07, "onset_above_band_gap_eV": 0.84, "onset_of_direct_absorption_at_10_per_μm_eV": 7.81, "direct_absorption_at_589_nm_per_μm": 0, "efficiency_of_an_ideal_solar_cell_0.5_μm_thick_by_direct_absorption_percent": 0.0}, "ground_state": {"method": "r²SCAN+U", "program": "dft", "energy_above_hull_meV_per_atom": 0, "magnetic_order": "antiferromagnetic", "kind_of_order_is_decided_in_this_method": false}, "notes_on_the_results": {"notes": ["Every transition is moved up by 1.78 eV, which makes the least direct gap 5.23 eV, as in HSE06. That is also its band gap.", "The transition across r²SCAN+U's least direct gap, at the zone-boundary point k = (0, 1, 0), is forbidden or nearly so: its Kane energy 2|p|²/m is under 0.01 eV. No transition at that point up to 3.0 eV higher has a mean Kane energy of 1 eV.", "Direct absorption that is under 1 per μm, but can still matter in a thick piece, begins at the least direct gap of 5.23 eV.", "Some polarisation reaches 1 per μm at 6.04 eV, and each has done so by 6.82 eV. But they don't all reach it at once until 7.71 eV. By axis, it is first reached at 6.82 eV along a, 6.04 eV along b and 6.07 eV along c.", "Up to 12 eV, the mean ε₂, smoothed by 0.1 eV, has peaks of 0.15 at 7.0 eV, 0.45 at 7.9 eV, 2.9 at 9.8 eV and 1.7 at 11.2 eV.", "The remaining notes are on the crystal's structure and ground state.", "The magnetic order is undecided, since the lowest states are too close to rank with confidence.", "The gap depends on the order: in r²SCAN+U and on the same k-points, another state, with a net moment of 3.0 μB per formula unit, has a gap that is 0.08 eV narrower."]}, "run_times": {"this_property": ["HSE06 single point with band energies (68 atoms, 6 k-points, bands at 6 k-points, spin-polarised): 3.2 min on 32 vCPUs (AMD EPYC).", "r²SCAN+U single point with independent-particle optics (68 atoms, 48 k-points, 517 bands, k·p interpolation between the k-points, spin-polarised): 11 min on 16 vCPUs (Intel Xeon).", "r²SCAN+U single point with independent-particle optics (68 atoms, 48 k-points, 1 k-point for the optics, 181 empty bands, spin-polarised): 9.9 min on 16 vCPUs (Intel Xeon).", "Together these used 7.3 vCPU-hours."]}}